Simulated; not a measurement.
{"material": "amorphous SiO₂/largely crystalline HfO₂ with an oxide layer of 50% La and 50% W, at 10.9×10¹⁴ cations/cm²", "family": "thinner and thicker dipole layers between amorphous silica and largely crystalline hafnia", "design": {"dopant": "W", "codopant": "La", "share": 50, "cations": 12}, "added_cations_1e14_per_cm2": {"La": 5.44, "W": 5.44}, "method": "Learned potentials made this structure. NEP89 quenched the two films, and PET-MAD relaxed them, and then, with every mass set to 25 u, melted the middle of the stack at 5000 K, held it at 3200 K for 4.5 ps, cooled it to 1400 K in 9 ps and then to 100 K, and relaxed it. r²SCAN at 500 eV (PAW, Γ point, dipole correction) then relaxed it for up to 12 steps, towards 0.12 eV/Å. Atoms tagged 0 stayed where the potentials put them, and those tagged 2 moved as one body. The undoped stacks' and crystalline oxides' values were calculated beforehand in the DFT code, with the same PAW files. A threshold shift is the vacuum step of a blank, which is the same stack with a layer of HfO₂, less this stack's. The blank's layer has as many cations as this one. What HSE06 adds to the blank is taken from a blank with eight. No cell was tested for whether bonds still join the silica to the hafnia.", "check_against_measurements": "At this dose the method failed its check. With La, Al and Y, mean shifts from the blank were 0.37 V off, where predicting no shift gives 0.29, though the three came out in the measured order. From the stack with no layer, which wasn't the check's zero, they were 0.20 V off. The measured values were interpolated or scaled from other doses, and the other elements and quantities are unchecked at this one. Measured with La alone, in other stacks: −55 mV for each 10¹⁴/cm² (Suarez-Segovia et al., IEEE Electron Device Letters), and −0.35 V from a cap of unknown dose (Sato et al., VLSI Symposium 2008). No measured shift was compared for W.", "limits": "There is no silicon channel, gate metal or fixed charge, and the layer was put at the interface by hand. The potentials have no explicit long-range electrostatics. PET-MAD's energies favour large dipoles more than r²SCAN's do, so it probably exaggerates differences between layers. The slab's free faces can set its gap. The melt's height is fixed by an assumed volume for each oxide, which the added thickness mostly repeats.", "note": "This is one small glass. Its step scatters from glass to glass by 0.6 to 1.2 V, depending on the layer, so only the mean of many is a prediction. A state's shares are as the DFT code divides it among the atoms, and another division would give other shares.", "zero_of_the_shifts": "The blank only adds HfO₂ to HfO₂, which should shift nothing, yet its vacuum step lies 0.41 ± 0.05 V from that of the stack with no layer, for an unknown cause. So the zero of these shifts is unsure by about that much, and those from the blank were mostly more negative than the measured ones.", "threshold_shift_of_all_cells_V": {"mean": -0.725, "standard_error": 0.071, "cells": 125, "mean_from_the_stack_with_no_layer": -0.318}, "r2SCAN": {"vacuum_step_hafnia_less_silica_eV": -0.899, "slab_gap_eV": 3.216, "highest_filled_state_shares": {"Si": 0.0, "O": 0.94, "Hf": 0.04, "W": 0.0, "La": 0.01}, "lowest_empty_state_shares": {"Si": 0.0, "O": 0.38, "Hf": 0.08, "W": 0.54, "La": 0.0}, "threshold_shift_V": -0.45, "largest_force_left_eV_per_angstrom": 1.242, "dopants": {"La": {"effective_coordination_number": 6.23, "oxygen_bond_angstrom": 2.457, "share_of_its_oxygens_on_Si": 0.29, "share_of_its_oxygens_on_Hf": 0.46}, "W": {"effective_coordination_number": 4.54, "oxygen_bond_angstrom": 1.846, "share_of_its_oxygens_on_Si": 0.14, "share_of_its_oxygens_on_Hf": 0.43}}, "Si_O_Si_bridges": 43, "oxygens_on_one_Si": 10, "O_O_bonds": 0}, "structure_from_the_learned_potentials": {"cell_angstrom": [10.5, 10.5, 32.0], "elements": "Si O Si Si Si O O O O Si O O Si O O O O O Si O O Si O O Si Si O Si O Si O O O O Si O O Si O Si O O O Si Si O Si Si Si O Si O O O Si O O O O O O O O Si O O O O O Si O O O Hf Hf Hf Hf Hf Hf O Hf O Hf O O O O O Hf Hf O O O O Hf O O O Hf O O O O O Hf O O O O Hf Hf Hf Hf O O O O O O O O Hf O Hf O O O Hf O O O O Hf O O O O Hf O Hf O O Hf O W O O O O La O O La La La O O O O O O O W W O O O O La O O O W O W O O O O W La O O", "tags": "111101100011101111100011001001100010010001111001001111000110010000110111121221211111212122211222211112121211212212112211112112211122112222221222111111111111111111111111111111111111111", "positions_angstrom": [[9.214, 8.199, 11.976], [9.793, 9.302, 12.919], [9.017, 2.184, 18.106], [2.586, 7.785, 9.492], [8.864, 7.868, 6.439], [1.122, 4.944, 12.291], [1.933, 7.2, 10.856], [5.533, 2.681, 6.776], [7.373, 4.471, 6.136], [2.384, 2.802, 8.992], [3.526, 2.19, 14.972], [8.772, 3.66, 10.614], [5.043, 5.316, 11.727], [10.433, 10.126, 8.667], [5.111, 0.269, 10.572], [8.952, 1.204, 9.938], [9.052, 8.446, 10.358], [3.078, 1.493, 9.663], [7.981, 7.57, 9.501], [9.747, 3.645, 5.487], [7.304, 3.575, 8.58], [9.928, 2.061, 5.867], [7.631, 0.644, 14.54], [10.06, 6.79, 12.033], [4.35, 5.27, 8.896], [6.373, 3.944, 7.287], [5.102, 6.964, 12.016], [0.784, 9.171, 7.655], [3.167, 4.187, 8.777], [1.198, 6.601, 12.208], [3.546, 4.683, 11.803], [6.188, 0.344, 5.758], [8.029, 0.079, 7.603], [1.421, 7.861, 8.34], [2.158, 3.819, 11.735], [2.064, 2.247, 7.528], [4.922, 0.519, 8.11], [5.821, 0.556, 11.958], [10.311, 8.581, 6.518], [8.949, 4.845, 6.269], [3.718, 6.763, 8.976], [2.396, 2.499, 12.615], [2.59, 5.359, 18.126], [8.498, 4.497, 9.186], [4.028, 0.21, 9.428], [1.906, 10.106, 6.972], [2.13, 1.106, 6.395], [8.528, 2.094, 11.214], [5.07, 1.144, 6.61], [5.334, 5.141, 7.628], [6.276, 8.048, 11.735], [7.714, 7.528, 12.376], [6.142, 9.514, 12.413], [8.168, 5.963, 9.805], [7.746, 10.481, 5.997], [3.649, 1.097, 5.812], [9.071, 6.394, 5.764], [5.355, 5.077, 10.143], [7.059, 1.561, 11.644], [9.815, 1.931, 7.496], [0.899, 1.515, 5.396], [3.234, 9.291, 9.549], [9.45, 4.824, 7.826], [9.256, 0.728, 8.435], [8.181, 7.773, 7.924], [7.981, 8.925, 5.557], [1.651, 7.355, 13.513], [2.567, 0.07, 13.679], [8.751, 1.072, 5.28], [3.285, 1.472, 13.533], [6.538, 8.038, 10.103], [1.497, 3.316, 10.288], [7.499, 6.566, 17.813], [7.061, 9.022, 26.291], [2.583, 9.783, 18.853], [8.811, 6.438, 25.192], [5.309, 1.186, 25.189], [3.417, 5.16, 22.581], [5.309, 6.436, 25.193], [4.319, 4.008, 21.279], [7.081, 5.335, 22.553], [3.095, 9.128, 21.037], [3.869, 4.042, 19.151], [3.262, 6.425, 20.997], [1.808, 10.317, 26.66], [10.291, 3.392, 21.22], [0.064, 5.03, 24.713], [0.311, 5.949, 20.756], [0.06, 9.025, 26.292], [1.809, 6.436, 25.196], [0.056, 10.279, 24.708], [2.156, 6.961, 16.082], [1.688, 6.284, 23.035], [3.558, 10.274, 24.705], [0.06, 3.773, 26.294], [7.061, 2.3, 24.902], [1.807, 2.623, 26.717], [5.269, 6.11, 23.038], [0.154, 4.278, 19.418], [3.646, 1.484, 21.428], [8.923, 5.915, 23.04], [8.811, 7.874, 26.719], [6.673, 0.9, 20.699], [5.309, 10.315, 26.662], [7.115, 10.096, 22.249], [0.061, 7.555, 24.902], [6.169, 1.196, 17.602], [5.042, 5.704, 18.682], [8.808, 10.316, 26.666], [3.733, 10.329, 22.557], [8.811, 1.187, 25.191], [3.56, 9.023, 26.29], [6.959, 4.776, 18.99], [1.81, 7.876, 26.72], [5.474, 1.024, 23.063], [7.096, 5.945, 20.625], [7.062, 10.273, 24.706], [3.559, 7.549, 24.904], [10.351, 7.904, 16.557], [5.393, 9.074, 22.384], [0.969, 8.579, 19.507], [5.562, 2.395, 21.445], [0.059, 2.307, 24.899], [1.613, 2.017, 21.216], [7.337, 9.258, 17.765], [7.061, 7.549, 24.903], [8.807, 5.065, 26.663], [1.638, 7.591, 21.147], [8.813, 0.883, 23.115], [1.924, 3.714, 22.622], [5.31, 2.623, 26.716], [3.556, 5.022, 24.71], [0.191, 4.88, 22.565], [6.993, 3.46, 22.263], [7.057, 5.023, 24.708], [3.559, 2.3, 24.902], [5.308, 5.064, 26.666], [3.558, 3.771, 26.293], [8.811, 2.624, 26.719], [1.807, 1.188, 25.188], [8.594, 3.586, 18.954], [5.31, 7.874, 26.716], [7.06, 3.771, 26.291], [1.81, 5.066, 26.673], [8.862, 1.842, 14.6], [3.426, 7.85, 18.471], [0.058, 0.548, 21.143], [2.106, 10.188, 17.004], [8.531, 0.844, 18.843], [9.253, 8.15, 18.571], [7.097, 6.379, 14.862], [7.914, 3.416, 14.51], [5.64, 2.623, 15.822], [5.212, 7.76, 20.317], [8.334, 5.117, 12.99], [2.035, 1.026, 19.487], [5.185, 7.606, 16.668], [8.594, 2.18, 16.551], [3.891, 2.879, 17.594], [0.104, 2.547, 18.226], [6.693, 4.388, 16.927], [8.926, 9.015, 22.381], [0.33, 6.03, 16.252], [3.532, 6.572, 17.179], [1.991, 3.606, 19.858], [1.72, 0.818, 23.032], [6.154, 4.64, 12.633], [9.298, 2.147, 12.656], [0.996, 9.289, 14.631], [10.142, 5.726, 17.963], [1.158, 4.453, 16.127], [4.561, 5.37, 16.051], [6.654, 0.003, 18.822], [9.694, 5.814, 14.954], [6.341, 6.182, 16.394], [4.892, 9.937, 19.113], [4.856, 1.324, 13.002], [7.252, 9.078, 20.355], [0.029, 1.22, 15.028], [10.287, 10.19, 22.67], [1.906, 2.022, 16.717], [5.813, 3.242, 19.517], [0.988, 8.79, 22.616]]}, "structure_after_r2SCAN": {"cell_angstrom": [10.5, 10.5, 32.0], "elements": "Si O Si Si Si O O O O Si O O Si O O O O O Si O O Si O O Si Si O Si O Si O O O O Si O O Si O Si O O O Si Si O Si Si Si O Si O O O Si O O O O O O O O Si O O O O O Si O O O Hf Hf Hf Hf Hf Hf O Hf O Hf O O O O O Hf Hf O O O O Hf O O O Hf O O O O O Hf O O O O Hf Hf Hf Hf O O O O O O O O Hf O Hf O O O Hf O O O O Hf O O O O Hf O Hf O O Hf O W O O O O La O O La La La O O O O O O O W W O O O O La O O O W O W O O O O W La O O", "tags": "111101100011101111100011001001100010010001111001001111000110010000110111121221211111212122211222211112121211212212112211112112211122112222221222111111111111111111111111111111111111111", "positions_angstrom": [[9.254, 8.272, 11.837], [9.997, 9.335, 12.692], [9.342, 2.663, 17.77], [2.583, 7.79, 9.519], [8.864, 7.868, 6.439], [0.951, 4.875, 12.206], [1.928, 7.23, 10.937], [5.533, 2.681, 6.776], [7.373, 4.471, 6.136], [2.384, 2.802, 8.992], [3.573, 2.265, 14.693], [8.804, 3.704, 10.58], [4.92, 5.4, 11.757], [10.433, 10.126, 8.667], [5.202, 0.363, 10.507], [8.991, 1.23, 9.905], [9.037, 8.507, 10.238], [3.073, 1.493, 9.67], [7.937, 7.594, 9.478], [9.747, 3.645, 5.487], [7.304, 3.575, 8.58], [9.928, 2.061, 5.867], [8.254, 0.508, 14.451], [10.001, 6.803, 11.856], [4.35, 5.27, 8.896], [6.373, 3.944, 7.287], [5.107, 7.05, 11.987], [0.784, 9.171, 7.655], [3.167, 4.187, 8.777], [1.072, 6.513, 12.165], [3.362, 4.914, 11.739], [6.188, 0.344, 5.758], [8.029, 0.079, 7.603], [1.421, 7.861, 8.34], [2.089, 3.869, 11.626], [2.064, 2.247, 7.528], [4.922, 0.519, 8.11], [5.939, 0.643, 11.88], [10.311, 8.581, 6.518], [8.949, 4.845, 6.269], [3.718, 6.763, 8.976], [2.515, 2.535, 12.376], [2.777, 5.696, 17.775], [8.489, 4.522, 9.168], [4.045, 0.222, 9.441], [1.906, 10.106, 6.972], [2.13, 1.106, 6.395], [8.672, 2.129, 11.18], [5.07, 1.144, 6.61], [5.334, 5.141, 7.628], [6.27, 8.143, 11.681], [7.743, 7.66, 12.237], [6.146, 9.6, 12.376], [8.097, 5.978, 9.794], [7.746, 10.481, 5.997], [3.649, 1.097, 5.812], [9.071, 6.394, 5.764], [5.313, 5.071, 10.196], [7.223, 1.59, 11.645], [9.815, 1.931, 7.496], [0.899, 1.515, 5.396], [3.256, 9.291, 9.607], [9.45, 4.824, 7.826], [9.256, 0.728, 8.435], [8.181, 7.773, 7.924], [7.981, 8.925, 5.557], [1.343, 7.078, 13.642], [2.837, 0.065, 13.233], [8.751, 1.072, 5.28], [3.424, 1.526, 13.273], [6.492, 8.099, 10.043], [1.423, 3.351, 10.195], [7.753, 6.935, 17.464], [7.391, 9.319, 25.833], [2.923, 10.095, 18.442], [9.141, 6.735, 24.734], [5.639, 1.483, 24.732], [3.751, 5.499, 22.129], [5.639, 6.732, 24.735], [4.667, 4.341, 20.849], [7.401, 5.624, 22.108], [3.439, 9.485, 20.577], [4.197, 4.397, 18.742], [3.606, 6.759, 20.556], [2.138, 10.614, 26.202], [10.652, 3.799, 20.705], [0.394, 5.326, 24.255], [0.647, 6.353, 20.283], [0.39, 9.322, 25.834], [2.139, 6.733, 24.738], [0.386, 10.576, 24.25], [2.434, 7.551, 15.81], [2.019, 6.615, 22.576], [3.888, 10.571, 24.248], [0.39, 4.069, 25.836], [7.391, 2.596, 24.444], [2.137, 2.92, 26.259], [5.602, 6.421, 22.601], [0.616, 4.795, 18.886], [3.95, 1.826, 20.976], [9.244, 6.219, 22.576], [9.141, 8.171, 26.261], [6.912, 1.214, 20.192], [5.639, 10.612, 26.204], [7.462, 10.408, 21.707], [0.391, 7.852, 24.444], [6.48, 1.567, 16.99], [5.332, 6.049, 18.248], [9.138, 10.612, 26.208], [4.059, 10.678, 22.096], [9.141, 1.484, 24.733], [3.89, 9.319, 25.832], [7.246, 5.111, 18.567], [2.14, 8.173, 26.262], [5.798, 1.35, 22.603], [7.362, 6.267, 20.201], [7.392, 10.569, 24.248], [3.889, 7.846, 24.446], [10.423, 8.138, 15.883], [5.737, 9.423, 21.907], [1.281, 8.924, 19.067], [5.876, 2.712, 20.996], [0.389, 2.604, 24.441], [1.906, 2.38, 20.743], [7.728, 9.668, 17.289], [7.391, 7.846, 24.445], [9.137, 5.362, 26.205], [1.994, 7.943, 20.697], [9.164, 1.204, 22.645], [2.251, 4.057, 22.152], [5.64, 2.92, 26.258], [3.886, 5.319, 24.252], [0.515, 5.225, 22.08], [7.316, 3.752, 21.828], [7.387, 5.32, 24.25], [3.889, 2.597, 24.444], [5.638, 5.361, 26.208], [3.888, 4.068, 25.835], [9.141, 2.92, 26.261], [2.137, 1.485, 24.73], [8.957, 4.105, 18.507], [5.64, 8.171, 26.258], [7.39, 4.068, 25.833], [2.14, 5.363, 26.215], [9.183, 1.937, 14.416], [3.731, 8.162, 18.168], [0.4, 0.87, 20.671], [2.334, 10.445, 16.608], [8.764, 1.351, 18.466], [9.616, 8.412, 18.027], [7.321, 6.77, 14.543], [7.935, 3.306, 14.061], [5.657, 3.182, 15.215], [5.594, 8.119, 19.848], [8.235, 5.185, 12.802], [2.398, 1.379, 18.992], [5.407, 7.997, 16.316], [9.034, 2.62, 16.184], [4.189, 3.304, 17.144], [0.428, 2.938, 17.933], [6.901, 4.77, 16.499], [9.292, 9.336, 21.886], [0.588, 6.302, 15.444], [3.72, 6.925, 16.831], [2.357, 3.946, 19.432], [2.033, 1.17, 22.577], [5.875, 4.693, 12.817], [9.621, 2.145, 12.476], [1.194, 9.564, 14.401], [10.621, 6.079, 17.307], [1.631, 4.887, 15.459], [4.749, 5.779, 15.659], [6.962, 0.444, 18.26], [9.742, 5.676, 14.566], [6.554, 6.589, 16.071], [5.222, 10.312, 18.581], [5.031, 1.527, 12.866], [7.603, 9.411, 19.885], [0.425, 1.446, 14.758], [10.632, 10.515, 22.207], [2.17, 2.289, 16.528], [6.129, 3.554, 19.064], [1.372, 9.141, 22.174]]}, "run_times": ["melt and quench of 2 cells with the learned potential PET-MAD, 64 runs (183 atoms): 2,870 to 6,989 s each on 4 vCPUs (AMD EPYC, Intel Xeon).", "r²SCAN relaxation, 127 runs (183 atoms): 169 to 1,057 s each on 16 vCPUs (AMD EPYC, Intel Xeon).", "HSE06 single point, 3 runs (183 atoms): 567 to 1,254 s each on 16 vCPUs (AMD EPYC, Intel Xeon)."]}